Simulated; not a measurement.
{"formula": "SrGeO3", "space_group": "C2/c", "property": "pair of antisites", "of": {"defect": "Ge and Sr on each other's sites", "ends_as": "another defect, in which an exchanged atom lies far from the site that it was given", "charge": 0}, "method": {"name": "r²SCAN supercell, relaxed in a fixed cell", "program": "dft", "known_error": "It wasn't checked against measurement; in seven tests a larger cell changed it by up to 0.34 eV, and may change it by more where the two atoms aren't neighbours or leave their sites."}, "notes": ["Two nearby atoms of unlike elements, from among Ge and Sr, were exchanged in a supercell of 90 atoms that repeats every 11.3 Å, and all atoms were relaxed in the fixed cell.", "Only the neutral defect was calculated, though in a crystal with a gap a charged one may cost less.", "An element's sites are numbered in the order in which the structure lists them.", "The remaining notes are on the crystal's structure and ground state.", "The gap in r²SCAN is typically 20 to 30% too narrow, by our tests."], "caution": "Some of these results are doubtful; see the notes after them.", "structure": {"cell": {"a": 12.563, "b": 7.273, "c": 11.265, "beta": 111.34}, "sites": [["Sr", "4c", 0.25, 0.25, 0], ["Sr", "8f", 0.0858, 0.2437, 0.4993], ["Ge", "4e", 0, 0.8433, 0.25], ["Ge", "8f", 0.1295, 0.4525, 0.2464], ["O", "4e", 0, 0.3505, 0.25], ["O", "8f", 0.0506, 0.0612, 0.899], ["O", "8f", 0.1161, 0.3011, 0.7486], ["O", "8f", 0.1252, 0.4067, 0.0951], ["O", "8f", 0.2277, 0.4038, 0.3944]], "relaxed_in": "r²SCAN", "starting_structure": "a measured one from the Crystallography Open Database"}, "values": {"energy_to_exchange_two_nearby_atoms_eV": 4.63}, "ground_state": {"method": "r²SCAN", "program": "dft", "energy_above_hull_meV_per_atom": 0, "magnetic_order": "none"}, "notes_on_the_results": {"notes": ["The cheapest pair is Ge2–Sr2 (3.95 Å), whose exchange takes 4.63 eV.", "The exchanged Ge ends 1.0 Å from the site that it was given, so the energy is that of what the swap turns into, and not of a plain pair of antisites. The distances that shorten by 0.4 Å or more, to under 3.6 Å, are 2 Ge–O from 2.46 to 1.73 Å, 2 Ge–O from 2.73 to 1.84 Å, 1 O–Sr from 3.67 to 2.72 Å, 1 Ge–Sr from 4.15 to 3.52 Å, 1 Ge–Ge from 3.92 to 3.37 Å, 1 Ge–O from 4.37 to 3.59 Å and 12 more, which may include new bonds. Besides, 1 Ge, 1 Sr and 4 O move by 0.7 to 1.3 Å.", "The crystal's gap in r²SCAN is 4.13 eV, and the swap leaves 6.0 electrons in it, about 1.3 eV above the valence band. Further filled levels lie up to about 0.2 eV above the valence band.", "A learned potential (PET-OMat) gave DFT its first guesses, and found no other low minimum by pushing the atoms around this pair, leaving aside any in which it goes back. Also relaxed: Ge2–Sr1 (3.90 Å), 0.20 eV higher; Ge1–Sr2 (3.92 Å), 0.47 eV higher; Ge2–Sr2 (3.44 Å) from its first guess, 0.65 eV higher; Ge1–Sr1 (3.44 Å) from its first guess, 0.79 eV higher; Ge1–Sr1 (3.44 Å) from a pushed guess, 0.86 eV higher; Ge2–Sr2 (3.44 Å) from a pushed guess, 0.95 eV higher; Ge1–Sr2 (3.43 Å), 1.15 eV higher; Ge2–Sr1 (3.46 Å), 1.24 eV higher."]}, "run_times": {"this_property": ["The learned potential PET-OMat, relaxations of a supercell with an antisite pair (90 atoms, 7 defect positions): 2.9 min on 16 vCPUs (Intel Xeon).", "r²SCAN relaxation in a fixed cell, 11 runs (90 atoms, 5 k-points): from 42 s (6 steps) to 60 s (10 steps) on 16 vCPUs (AMD EPYC), summing to 8.9 min.", "r²SCAN single point, 22 runs: from 12 s (30 atoms, 54 k-points) to 79 s (90 atoms, 18 k-points) on 16 vCPUs (AMD EPYC), summing to 16 min.", "r²SCAN single point (30 atoms, 15 k-points): 13 s on 4 vCPUs (AMD EPYC).", "Together these used 7.5 vCPU-hours.", "Its runs, timed or not, include those on the perfect crystal."]}}